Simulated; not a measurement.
{"formula": "C2H2F5N3S", "space_group": "P2_1/c", "property": "band gap", "method": {"name": "HSE06, without phonons or spin–orbit coupling, but for the values that name the coupling", "program": "dft", "known_error": "In our tests on crystals of molecules or rare-gas atoms, HSE06's gap was 2 to 4.6 eV narrower than our G₀W₀'s and 3.8 narrower than one measured band gap, though 0.3 above one edge of absorption."}, "structure": {"cell": {"a": 10.273, "b": 6.05, "c": 9.976, "beta": 113.81}, "sites": [["C", "4e", 0.2076, 0.1263, 0.0401], ["C", "4e", 0.2114, 0.0537, 0.1721], ["H", "4e", 0.0742, 0.1171, 0.4114], ["H", "4e", 0.264, 0.0799, 0.9742], ["N", "4e", 0.0553, 0.1876, 0.6036], ["N", "4e", 0.1088, 0.2146, 0.5028], ["N", "4e", 0.1178, 0.1696, 0.2079], ["S", "4e", 0.3176, 0.6574, 0.788], ["F", "4e", 0.1839, 0.743, 0.3114], ["F", "4e", 0.2867, 0.6784, 0.1533], ["F", "4e", 0.3539, 0.5056, 0.9294], ["F", "4e", 0.4125, 0.6524, 0.3943], ["F", "4e", 0.457, 0.5725, 0.771]], "relaxed_in": "r²SCAN+rVV10", "starting_structure": "a measured one from the Crystallography Open Database"}, "values": {"band_gap_eV": 5.98, "gap_type": "direct", "valence_top_at": "Γ", "conduction_bottom_at": "Γ", "least_direct_gap_eV": 5.98, "band_gap_with_spin_orbit_eV": 5.98}, "ground_state": {"method": "r²SCAN+rVV10", "program": "dft", "energy_above_hull_meV_per_atom": 364, "band_gap_eV": 4.95, "magnetic_order": "none"}, "notes_on_the_results": {"notes": ["Spin–orbit coupling doesn't change the gap in r²SCAN on this structure, and so is taken not to change HSE06's."]}, "run_times": {"this_property": ["HSE06 single point with band energies (52 atoms, 12 k-points, bands at 6 k-points): 18 s on 16 vCPUs (AMD EPYC).", "r²SCAN single point (52 atoms, 16 k-points): 39 s on 4 vCPUs (Intel Xeon).", "r²SCAN single point (52 atoms, 72 k-points): 32 s on 16 vCPUs (Intel Xeon).", "r²SCAN single point with band energies, 2 runs (52 atoms, 16 k-points): 10 s (bands at 5 k-points) and 11 s (bands at 53 k-points) on 16 vCPUs.", "r²SCAN+SOC single point with band energies (52 atoms, 16 k-points, with a search for the band edges over many further k-points): 15 s on 16 vCPUs (AMD EPYC).", "Together these used 26 vCPU-minutes.", "Of these, the runs added for a study of the band edges with spin–orbit coupling (methods run: r²SCAN, r²SCAN+SOC) used 21 vCPU-minutes.", "A calculation may also rest on runs that weren't added for it."]}}